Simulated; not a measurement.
{"material": "Im-3m Ir₃Ge₇(110) on P6/mmm SrAg₅(10-10)", "family": "joints between two conductors", "design": {"substrate": "SrAg5", "film": "Ir3Ge7", "fit": 1}, "method": "One abrupt interface between two stoichiometric slabs in vacuum, at 0 K, with the film strained to the substrate. Indices are on the axes of each space group's standard setting. Each crystal was relaxed beforehand in r²SCAN+rVV10 in VASP. The learned potential PET-MAD ranked its faces and endings, and with D3 chose the arrangement, and but for magnetic metals and some other magnets set the film's thinning and inner displacements and each slab's far face, which DFT holds as they are. r²SCAN+rVV10 in our DFT code (PAW, 480 eV, dipole correction) relaxed up to 6 Å on each side of the interface, and the same atoms of each slab alone, for up to three pairs of endings. The values are those of the pair with the highest work of separation less the cost of its two cuts, which is the potential's less what the bare slabs gain in DFT.", "check_against_measurements": {"summary": "The works were compared with published values for 30 pairs. The 6 pairs of solid elements, whose values rest on estimated surface energies, were 0.27 J/m² off (root mean square), but the 24 of a metal on a carbide, nitride or boride, mostly measured as liquid drops and then raised by 28% (the median by which the solid metals' calculated surface energies exceed their liquids' measured surface tensions), were 1.3 J/m² too high on average, and their differences hardly beat predicting none (1.15 against 1.26 J/m²). The work functions of 41 faces, nearly all of elements, were 0.31 eV off, and 0.11 eV too low on average. Works between other compounds, and the distance, are unchecked. About a fifth of the library was added after this comparison: most of its magnets, ordered alloys and semimetals, every crystal of over 24 atoms, and those with Pr, Nd or a noble gas.", "properties": {"work of separation": {"bar": "missed, with an error in a change of 1.18 J/m², against a bar of 0.45 and 1.44 for predicting no change", "least_change_taken_as_resolved": "1.45 J/m²"}, "contact potential": {"bar": "missed, with an error in a change of 0.41 eV, against a bar of 0.30 and 0.82 for predicting no change", "least_change_taken_as_resolved": "0.45 eV"}}}, "warnings": ["Nothing tests how far the two crystals would react in time, or whether this interface could be grown. Other faces, endings or oxygen contents can give very different values."], "substrate": {"formula": "SrAg5", "space_group": "P6/mmm", "lattice_lengths_A": [5.697, 5.697, 4.548], "face": "(10-10)", "cells_in_the_ending": 1, "outer_planes_before_relaxing": "SrAg, Ag at 1.6 Å, Ag₂ at 2.5 Å", "on_the_relaxed_bare_face": "each element's outermost atom lies at a depth of 0.0 Å for Ag and 0.0 Å for Sr", "bare_work_function_eV": 3.12}, "film": {"formula": "Ir3Ge7", "space_group": "Im-3m", "lattice_lengths_A": [8.674, 8.674, 8.674], "face": "(110)", "cells_in_the_ending": 1, "outer_planes_before_relaxing": "Ir₂Ge₂, Ge₂ at 1.0 Å, Ir₂Ge₂ at 2.0 Å, Ge₂ at 2.5 Å", "on_the_relaxed_bare_face": "each element's outermost atom lies at a depth of 0.0 Å for Ge and 0.4 Å for Ir", "note": "The lattice lengths are the unstrained crystal's, and the bare levels the strained film's.", "bare_work_function_eV": 4.69}, "fit": "2 cells of Ir₃Ge₇(110) on 4 of SrAg₅(10-10), with [1-11] along [1-213], in 103.6 Å² and 152 atoms; the film is strained by +2.0% and −4.5% in the plane and +1.1% along its normal", "values": {"work_of_separation_J_per_m2": 2.03, "shortest_distance_across_A": 2.55, "contact_potential_eV": 1.57}, "standard_errors": {"work_of_separation_J_per_m2": 0.16, "contact_potential_eV": 0.02}, "definitions": {"work_of_separation_J_per_m2": "The energy to part the interface into two relaxed slabs, with the film still strained.", "shortest_distance_across_A": "The shortest distance between an atom of the substrate and one of the film.", "contact_potential_eV": "The film's work function less the substrate's, on the bare faces that join.", "standard_errors": "Rough allowances for tied endings, a field in a slab, charge in r²SCAN's bands or a semimetal's gap on the k-mesh. They aren't statistical, and leave out the method's own error."}, "search": ["the learned potential PET-MAD, with D3's dispersion, relaxed 48 placings of 6 pairs of endings, and has a work of separation of 2.02 J/m² for this one", "SrAg₅ ends, before relaxing and in one cell of its face, in SrAg, Ag at 1.6 Å, Ag₂ at 2.5 Å", "Ir₃Ge₇ ends, before relaxing and in one cell of its face, in Ir₂Ge₂, Ge₂ at 1.0 Å, Ir₂Ge₂ at 2.0 Å, Ge₂ at 2.5 Å"], "other_endings": ["in the same DFT with SrAg₅ ending in Ag, Ag₂ at 0.8 Å, Ag at 1.6 Å, which ranks 0.19 J/m² behind: contact potential +0.50 eV and work of separation 1.84 J/m², with a bare work function of 4.19 eV for SrAg₅ and Ge–Ag nearest across (its joined cell's furthest atom, of Ag, moved 0.88 Å)", "in the same DFT with Ir₃Ge₇ ending in Ge, Ir₂Ge₂ at 1.0 Å, Ge₂ at 1.5 Å (the cut goes through a plane of Ge₂, and leaves it partly filled, with Ge), which ranks 0.20 J/m² behind: contact potential +1.61 eV and work of separation 1.70 J/m², with a bare work function of 4.73 eV for Ir₃Ge₇ and Ge–Ag nearest across (its joined cell's furthest atom, of Ge, moved 0.83 Å)", "another pair of endings ties with the first, in this ranking or in the potential's alone, so its values could have come first"], "bonding": "shortest distance across 2.55 Å (Ge–Ag, the film's atom first); contacts within 1.17 times their covalent radii and 0.7 Å of both atoms' shortest: Ge–Ag 6.8 per nm² at 2.55–3.05 Å, Ir–Ag 4.8 per nm² at 2.96–3.14 Å, Ir–Sr 7.7 per nm² at 3.05–3.63 Å, Ge–Sr 6.8 per nm² at 3.06–3.17 Å", "structure": {"cell_A": [[4.548, 5.697, 0.0], [-9.096, 11.394, 0.0], [0.0, 0.0, 40.32]], "symbols": "Ag Ag Ag Ag Sr Ag Ag Ag Ag Ag Sr Ag Ag Ag Ag Ag Sr Ag Ag Ag Ag Ag Sr Ag Ag Ag Ag Ag Sr Ag Ag Ag Ag Ag Sr Ag Ag Ag Ag Ag Sr Ag Ag Ag Ag Ag Sr Ag Ag Ag Ag Ag Sr Ag Ag Ag Ag Ag Sr Ag Ag Ag Ag Ag Sr Ag Ag Ag Ag Ag Sr Ag Ge Ge Ir Ir Ge Ge Ge Ge Ge Ge Ge Ge Ir Ir Ge Ge Ir Ir Ge Ge Ge Ge Ir Ir Ge Ge Ge Ge Ge Ge Ge Ge Ir Ir Ge Ge Ir Ir Ge Ge Ge Ge Ir Ir Ge Ge Ge Ge Ge Ge Ge Ge Ir Ir Ge Ge Ir Ir Ge Ge Ge Ge Ir Ir Ge Ge Ge Ge Ge Ge Ge Ge Ir Ir Ge Ge Ir Ir Ge Ge", "substrate_atoms": 72, "positions_from_the_learned_potential_A": [[-0.0, 11.39, 6.77], [-2.28, 7.08, 7.51], [-2.28, 10.01, 7.51], [-4.55, 8.55, 8.12], [-0.0, 11.39, 9.89], [-2.28, 8.55, 9.89], [-4.55, 8.55, 11.51], [-2.27, 9.97, 12.33], [-2.27, 7.12, 12.33], [-4.55, 11.39, 13.15], [-4.55, 8.55, 14.8], [-2.27, 5.7, 14.8], [-4.54, 5.7, 16.57], [-2.21, 7.11, 17.34], [-2.32, 9.93, 17.2], [-4.51, 8.41, 18.07], [-4.64, 5.99, 20.15], [-2.06, 8.6, 19.95], [-4.55, 11.39, 6.77], [-2.28, 12.78, 7.51], [-6.83, 10.01, 7.51], [-4.55, 14.24, 8.12], [-4.55, 11.39, 9.89], [-2.28, 14.24, 9.89], [-4.55, 14.24, 11.51], [-6.82, 9.97, 12.33], [-2.27, 12.82, 12.33], [-4.55, 17.09, 13.15], [-4.55, 14.24, 14.8], [-2.27, 11.39, 14.8], [-4.55, 11.4, 16.22], [-2.31, 12.83, 17.24], [-6.8, 9.94, 17.28], [-4.6, 14.36, 18.06], [-4.53, 11.37, 19.17], [-2.32, 14.09, 19.81], [4.54, 5.7, 6.77], [-6.83, 12.78, 7.51], [2.27, 4.32, 7.51], [-0.0, 2.85, 8.12], [4.54, 5.7, 9.89], [2.27, 2.85, 9.89], [-0.0, 2.85, 11.51], [2.27, 4.27, 12.33], [-6.82, 12.82, 12.33], [0.0, 5.7, 13.15], [0.0, 2.85, 14.8], [-6.82, 11.39, 14.8], [-4.55, 17.07, 16.59], [-6.79, 12.84, 17.22], [2.2, 4.27, 17.31], [0.03, 2.66, 18.16], [-4.28, 16.74, 20.21], [2.15, 2.81, 19.96], [-0.0, 5.7, 6.77], [2.27, 7.08, 7.51], [-2.28, 4.32, 7.51], [-0.0, 8.55, 8.12], [-0.0, 5.7, 9.89], [2.27, 8.55, 9.89], [0.0, 8.55, 11.51], [-2.27, 4.27, 12.33], [2.27, 7.12, 12.33], [0.0, 11.39, 13.15], [-0.0, 8.55, 14.8], [2.27, 5.7, 14.8], [0.0, 5.72, 16.33], [2.24, 7.14, 17.16], [-2.2, 4.26, 17.16], [-0.02, 8.72, 18.06], [0.04, 5.71, 19.52], [2.24, 8.57, 19.51], [-4.2, 16.09, 33.54], [2.13, 3.91, 33.55], [3.13, 5.69, 31.86], [-5.23, 14.3, 31.86], [0.04, 2.01, 32.11], [-6.66, 12.27, 32.11], [-5.92, 9.6, 32.09], [-2.99, 13.24, 32.1], [2.05, 3.92, 30.5], [-4.14, 16.06, 30.5], [2.74, 7.12, 29.91], [-4.83, 12.88, 29.91], [-6.36, 10.94, 29.83], [-0.28, 3.36, 29.83], [-6.73, 8.57, 28.98], [-7.87, 12.85, 28.98], [-8.22, 10.49, 27.88], [1.59, 3.8, 27.88], [3.12, 5.77, 27.86], [-5.2, 14.22, 27.86], [-0.78, 3.23, 27.34], [-5.85, 11.06, 27.34], [-4.81, 12.8, 25.84], [2.73, 7.22, 25.8], [-3.3, 14.8, 25.76], [1.23, 5.24, 25.81], [-7.11, 13.82, 25.79], [-8.62, 11.88, 25.76], [-5.78, 11.08, 24.3], [-0.81, 3.2, 24.2], [-5.19, 14.4, 23.73], [3.19, 5.69, 23.62], [1.54, 3.84, 23.8], [-8.06, 10.57, 23.68], [-7.69, 12.92, 22.52], [-6.71, 8.58, 22.44], [-0.24, 3.29, 21.77], [-5.9, 11.04, 21.9], [-4.95, 13.35, 21.5], [2.66, 7.12, 21.6], [-1.93, 7.54, 33.54], [-4.69, 6.75, 33.55], [-3.69, 8.54, 31.86], [-2.95, 5.76, 31.86], [-2.24, 10.56, 32.11], [0.16, 9.42, 32.11], [0.9, 6.75, 32.09], [-0.72, 4.7, 32.1], [-4.77, 6.77, 30.5], [-1.86, 7.51, 30.5], [-4.08, 9.97, 29.91], [-2.56, 4.33, 29.91], [0.47, 8.09, 29.83], [-2.56, 11.9, 29.83], [0.09, 5.72, 28.98], [-1.05, 10.0, 28.98], [-1.4, 7.64, 27.88], [-5.24, 6.65, 27.88], [-3.71, 8.62, 27.86], [-2.93, 5.68, 27.86], [-3.05, 11.77, 27.34], [0.97, 8.21, 27.34], [-2.55, 4.23, 25.8], [-4.1, 10.05, 25.84], [-1.04, 6.2, 25.81], [-5.61, 8.03, 25.76], [-0.3, 10.95, 25.76], [-1.81, 9.01, 25.8], [0.99, 8.23, 24.21], [-3.13, 11.75, 24.28], [-3.0, 5.75, 23.64], [-3.71, 8.44, 23.75], [-0.85, 12.27, 23.68], [-1.35, 7.6, 23.81], [-1.23, 9.92, 22.51], [0.1, 5.71, 22.61], [-3.01, 11.84, 21.86], [0.42, 8.14, 21.79], [-2.47, 4.3, 21.64], [-3.97, 9.51, 21.54]], "relaxed_positions_A": [[-0.0, 11.39, 6.77], [-2.28, 7.08, 7.51], [-2.28, 10.01, 7.51], [-4.55, 8.55, 8.12], [-0.0, 11.39, 9.89], [-2.28, 8.55, 9.89], [-4.55, 8.55, 11.51], [-2.27, 9.97, 12.33], [-2.27, 7.12, 12.33], [-4.55, 11.39, 13.15], [-4.55, 8.55, 14.8], [-2.27, 5.7, 14.8], [-4.54, 5.72, 16.58], [-2.2, 7.11, 17.34], [-2.31, 9.93, 17.22], [-4.51, 8.4, 18.09], [-4.64, 5.98, 20.18], [-2.09, 8.56, 19.92], [-4.55, 11.39, 6.77], [-2.28, 12.78, 7.51], [-6.83, 10.01, 7.51], [-4.55, 14.24, 8.12], [-4.55, 11.39, 9.89], [-2.28, 14.24, 9.89], [-4.55, 14.24, 11.51], [-6.82, 9.97, 12.33], [-2.27, 12.82, 12.33], [-4.55, 17.09, 13.15], [-4.55, 14.24, 14.8], [-2.27, 11.39, 14.8], [-4.55, 11.39, 16.22], [-2.31, 12.84, 17.25], [-6.78, 9.94, 17.3], [-4.59, 14.37, 18.09], [-4.51, 11.38, 19.17], [-2.3, 14.13, 19.82], [4.54, 5.7, 6.77], [-6.83, 12.78, 7.51], [2.27, 4.32, 7.51], [-0.0, 2.85, 8.12], [4.54, 5.7, 9.89], [2.27, 2.85, 9.89], [0.0, 2.85, 11.51], [2.27, 4.27, 12.33], [-6.82, 12.82, 12.33], [0.0, 5.7, 13.15], [0.0, 2.85, 14.8], [-6.82, 11.39, 14.8], [-4.54, 17.06, 16.59], [-6.78, 12.83, 17.24], [2.2, 4.27, 17.31], [0.04, 2.68, 18.12], [-4.31, 16.77, 20.23], [2.16, 2.84, 19.94], [-0.0, 5.7, 6.77], [2.27, 7.08, 7.51], [-2.28, 4.32, 7.51], [-0.0, 8.55, 8.12], [-0.0, 5.7, 9.89], [2.27, 8.55, 9.89], [0.0, 8.55, 11.51], [-2.27, 4.27, 12.33], [2.27, 7.12, 12.33], [0.0, 11.39, 13.15], [0.0, 8.55, 14.8], [2.27, 5.7, 14.8], [0.01, 5.71, 16.34], [2.25, 7.13, 17.16], [-2.22, 4.26, 17.15], [-0.01, 8.7, 18.07], [0.05, 5.71, 19.58], [2.27, 8.57, 19.49], [-4.21, 16.09, 33.52], [2.13, 3.91, 33.53], [3.13, 5.7, 31.85], [-5.23, 14.31, 31.85], [0.03, 2.02, 32.09], [-6.67, 12.27, 32.09], [-5.92, 9.61, 32.08], [-3.0, 13.25, 32.08], [2.04, 3.93, 30.49], [-4.14, 16.06, 30.48], [2.74, 7.12, 29.89], [-4.84, 12.88, 29.89], [-6.36, 10.95, 29.81], [-0.29, 3.36, 29.81], [-6.73, 8.58, 28.97], [-7.87, 12.85, 28.97], [-8.22, 10.49, 27.86], [1.58, 3.81, 27.87], [3.11, 5.77, 27.84], [-5.21, 14.23, 27.84], [-0.79, 3.23, 27.32], [-5.86, 11.07, 27.33], [-4.82, 12.81, 25.81], [2.73, 7.21, 25.75], [-3.31, 14.81, 25.75], [1.23, 5.23, 25.78], [-7.11, 13.84, 25.78], [-8.62, 11.88, 25.75], [-5.77, 11.09, 24.27], [-0.83, 3.23, 24.17], [-5.2, 14.38, 23.75], [3.2, 5.68, 23.64], [1.52, 3.83, 23.76], [-8.06, 10.55, 23.68], [-7.67, 12.92, 22.51], [-6.72, 8.58, 22.48], [-0.26, 3.26, 21.75], [-5.9, 11.0, 21.86], [-4.97, 13.34, 21.5], [2.63, 7.12, 21.56], [-1.93, 7.55, 33.52], [-4.69, 6.76, 33.53], [-3.69, 8.54, 31.85], [-2.96, 5.76, 31.85], [-2.24, 10.56, 32.09], [0.16, 9.42, 32.09], [0.9, 6.76, 32.08], [-0.72, 4.7, 32.08], [-4.78, 6.78, 30.49], [-1.87, 7.52, 30.48], [-4.08, 9.97, 29.89], [-2.56, 4.33, 29.89], [0.46, 8.1, 29.81], [-2.56, 11.9, 29.81], [0.09, 5.73, 28.97], [-1.05, 10.0, 28.97], [-1.4, 7.64, 27.86], [-5.24, 6.66, 27.87], [-3.71, 8.62, 27.84], [-2.94, 5.68, 27.84], [-3.06, 11.78, 27.32], [0.96, 8.22, 27.33], [-2.56, 4.24, 25.75], [-4.1, 10.04, 25.81], [-1.05, 6.21, 25.79], [-5.62, 8.04, 25.75], [-0.3, 10.96, 25.75], [-1.81, 9.0, 25.78], [1.0, 8.21, 24.18], [-3.15, 11.76, 24.25], [-3.03, 5.77, 23.65], [-3.72, 8.46, 23.77], [-0.86, 12.3, 23.68], [-1.35, 7.61, 23.77], [-1.25, 9.92, 22.52], [0.09, 5.72, 22.66], [-3.03, 11.86, 21.84], [0.42, 8.18, 21.76], [-2.46, 4.32, 21.58], [-3.94, 9.52, 21.54]], "largest_force_eV_per_A": 0.021}, "run_times": ["structure search with the learned potential PET-MAD and D3 (152 atoms): 519 s on 16 vCPUs (AMD EPYC).", "r²SCAN+rVV10 relaxation of a slab in our DFT code, 7 runs (72 to 152 atoms): 69 to 674 s each on 16 vCPUs (AMD EPYC).", "r²SCAN+rVV10 single point of a slab in our DFT code, 3 runs (152 atoms): 203 to 396 s each on 60 vCPUs (AMD EPYC, Intel Xeon).", "r²SCAN+rVV10 single point of a slab in our DFT code, 4 runs (72 to 80 atoms): 77 to 103 s each on 16 vCPUs (AMD EPYC)."]}